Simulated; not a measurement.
{"formula": "Gd3ScO", "space_group": "Pm-3m", "property": "surface energy and work function", "of": {"face": "(1 1 0)", "termination": "half a plane of Gd, with GdScO at 1.73 Å beneath it as cut"}, "method": {"name": "r²SCAN on a slab", "program": "dft", "known_error": "In our r²SCAN tests on four faces of Fe and Ni, work functions were 0.25 to 1.0 eV too low, and Fe's mean surface energy matched measurement; other magnets' are untested."}, "notes": ["The slab was started in the crystal's magnetic order, and no other was tried at the face.", "The surface stress is rough: in our test on one face of a metal, it went from 0.8 to 1.9 N/m with the mesh and the thickness.", "The moments are sizes, for each element's outermost atoms, however deep those lie. Each is within a sphere whose radius is about 0.4 of its atom's shortest bond, so a change in that bond at the face changes the value by that alone.", "The cut leaves half of one plane on each side, and a face that ends in a whole plane can have very different values.", "The cut breaks 17.5 Gd–Gd (3.44 to 3.53 Å), 17.5 Gd–Sc (3.44 to 3.53 Å) and 5.8 Gd–O (2.45 Å) bonds per nm², for the two new faces together.", "The slab is bare and stoichiometric. A learned potential (PET-OMat, with Tb for Gd) chose its cut and starting positions, from which r²SCAN relaxed it. A reconstruction may have been missed, and no other thickness was tried.", "The remaining notes are on the crystal's structure and ground state.", "r²SCAN can give a metal moments that are too large, or that the real one lacks, and can choose the wrong order."], "caution": "The crystal's structure or ground state is in some doubt; see the notes after the results.", "structure": {"cell": {"a": 4.921}, "sites": [["Gd", "3c", 0, 0.5, 0.5], ["Sc", "1a", 0, 0, 0], ["O", "1b", 0.5, 0.5, 0.5]], "relaxed_in": "r²SCAN", "starting_structure": "a calculated one from the Alexandria database", "slab": {"atoms": 30, "thickness_A": 10.4, "surface_cell": {"a": 6.94, "b": 9.9, "gamma": 90.0}}}, "values": {"surface_energy_J_per_m2": 1.2, "work_function_eV": 2.94, "tensile_surface_stress_averaged_over_directions_N_per_m": 0.4, "outer_atoms_move_out_from_slab_middle_A": {"Gd": -0.11}, "moment_within_spheres_of_topmost_atoms_μB": {"Gd": 7.02, "Sc": 0.53}, "their_moment_within_spheres_in_the_crystal_μB": {"Gd": 7.07, "Sc": 0.58}}, "ground_state": {"method": "r²SCAN", "program": "dft", "energy_above_hull_meV_per_atom": 116, "magnetic_order": "antiferromagnetic"}, "notes_on_the_results": {"notes": ["Another cut of this face gives 1.24 J/m², as the mean of its two sides.", "Another cut of this face gives 1.14 J/m².", "The remaining notes are on the crystal's structure and ground state.", "In its magnetic order, a distortion strains the crystal by up to 0.6% and shifts atoms by up to 0.06 Å, which is averaged out in the structure that is given."]}, "run_times": {"this_property": ["The learned potential PET-OMat, first guess at the structure, which DFT may not use (10 atoms): 6 s on 4 vCPUs (AMD EPYC).", "The learned potential PET-OMat, screening and relaxations of candidate slabs, 3 runs (at most 96 atoms): from 60 s (1 face) to 3.4 min (7 faces) on 16 vCPUs, summing to 5.8 min.", "r²SCAN relaxation in a fixed cell, 6 runs (spin-polarised, cell with vacuum): from 3.0 min (30 atoms, 24 k-points, 4 steps) to 14 min (40 atoms, 18 k-points, 7 steps) on 16 vCPUs (AMD EPYC), summing to 43 min.", "r²SCAN single point, 9 runs (spin-polarised): from 44 s (10 atoms, 1,008 k-points) to 9.4 min (40 atoms, 40 k-points, cell with vacuum) on 16 vCPUs (AMD EPYC), summing to 49 min.", "Together these used 26 vCPU-hours.", "These runs were for 6 cuts of its faces together."]}}